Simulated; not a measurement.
{"formula": "Na2Tl3GaBr6", "space_group": "C2/m", "property": "effective masses", "method": {"name": "r²SCAN+rVV10 without spin–orbit coupling or phonons, as the bare bands' conductivity masses, averaged over each edge's carriers at 300 K", "program": "The DFT code and BoltzTraP2 26.3.1", "known_error": "In our tests against HSE06 with spin–orbit coupling, r²SCAN's mean masses were 8% off for the electrons of 12 semiconductors and 13% off for the holes of nine, which were mostly too light."}, "notes": ["A carrier's mass is the harmonic mean over directions.", "The distance to the next band is the least at one k-point, among the states within 0.1 eV of the edge.", "Spin–orbit coupling on its heavy atoms can change the masses markedly.", "Coordinates of k are in the reciprocal axes of the conventional cell.", "The remaining notes are on the crystal's structure and ground state.", "Without spin–orbit coupling, the gap in r²SCAN+rVV10 of a halide of Tl or Pb is typically about 10% too narrow.", "With spin–orbit coupling a gap in r²SCAN+rVV10 is usually too narrow, so it needn't be nearer the real one than the gap without."], "structure": {"cell": {"a": 19.602, "b": 4.376, "c": 9.07, "beta": 105.43}, "sites": [["Na", "4i", 0.3302, 0, 0.1645], ["Tl", "2a", 0, 0, 0], ["Tl", "4i", 0.3363, 0, 0.6707], ["Ga", "2c", 0, 0, 0.5], ["Br", "4i", 0.1664, 0, 0.6061], ["Br", "4i", 0.174, 0, 0.064], ["Br", "4i", 0.4867, 0, 0.2563]], "relaxed_in": "r²SCAN+rVV10", "starting_structure": "a calculated one from the Alexandria database"}, "values": {"electron_mass_mₑ": 0.39, "electron_masses_by_direction_mₑ": {"along c": 0.33, "along b": 0.34, "normal to the bc plane": 0.6}, "electron_density_of_states_mass_mₑ": 0.66, "effective_density_of_conduction_states_at_300_K_per_cm3": 1.3e+19, "conduction_bottom_at": "zone-boundary point k = (0.5, 0.5, 0)", "distance_to_the_next_conduction_band_eV": 0.26, "hole_mass_mₑ": 0.56, "hole_masses_by_direction_mₑ": {"along b": 0.37, "along c": 0.38, "normal to the bc plane": 43}, "hole_density_of_states_mass_mₑ": 1.1, "effective_density_of_valence_states_at_300_K_per_cm3": 3e+19, "valence_top_at": "zone-boundary point k = (1, 0, 0)", "distance_to_the_next_valence_band_eV": 0.85}, "ground_state": {"method": "r²SCAN+rVV10", "program": "dft", "energy_above_hull_meV_per_atom": 65, "magnetic_order": "none"}, "run_times": {"this_property": ["r²SCAN+rVV10 single point with band energies, 6 runs (12 atoms, 24 k-points): from 7 s (bands at 50 k-points) to 33 s (bands at 320 k-points) on 16 vCPUs (Intel Xeon), summing to 1.8 min.", "BoltzTraP2, band interpolation and Boltzmann transport (12 atoms, 3 bands, 698 irreducible k-points): 27 s on 4 vCPUs (AMD EPYC).", "Together these used 31 vCPU-minutes."]}}